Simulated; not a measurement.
{"formula": "TlCu2O4", "space_group": "C2/c", "property": "relaxed structure and formation energy", "method": {"name": "r²SCAN", "program": "our DFT code", "known_error": "On oxides and halides in our tests, it missed measured formation enthalpies by 0.07 eV per atom and volumes by 1% on average. Its competing phases and elements may have used any of our builds. Put on one zero, their energies agreed within 0.13 meV per atom in nine of ten, but about one magnetic run in fifty ended in another state."}, "notes": ["A learned potential took the relaxation's first steps, and DFT finished it. No distortion of lower symmetry was looked for, except any that an order of spins or orbitals brings, so the crystal may be unstable against one.", "The values with spin–orbit coupling rest on a further run, with no atom moved and the spins started along c. All the others leave it out. In our tests on six compounds, our DFT code and VASP differed by 0.01 eV per atom on average in the coupling's effect on the formation energy.", "The hull is built from a list of measured and predicted phases of these elements, in the same method. Most of those were relaxed by a learned potential and then loosely by DFT, which in a few left the potential's cell as it was.", "In our tests the cohesive energies of 22 transition metals missed by 0.4 eV per atom on average, and a compound carries its elements' errors in proportion.", "Without spin–orbit coupling, which lowers free atoms of Tl, Pb, Bi and Po, the cohesive energy is too high.", "A label such as Cu1 counts that element's sites, in the structure's order.", "The formation energy is relative to hcp Tl, fcc Cu and O₂ molecules.", "r²SCAN binds monovalent Cu in oxides too weakly against divalent Cu and the metal, by about 0.1 eV for each Cu atom in our test against measurement. So it makes Cu₂O unstable against CuO and Cu, though the real one is stable.", "r²SCAN can choose the wrong magnetic order, or give one to a crystal that really has none."], "caution": "Some of these results are doubtful; see the notes after them.", "values": {"formation_energy_eV_per_atom": -0.745, "energy_above_hull_meV_per_atom": 0, "cohesive_energy_eV_per_atom": 3.78, "band_gap_eV": 0.25, "gap_is_direct": false, "least_direct_gap_eV": 0.37, "density_g_per_cm3": 8.59, "volume_Å3_per_atom": 10.92, "magnetic_order": "antiferromagnetic", "kind_of_order_is_decided_in_this_method": true, "net_moment_μB_per_formula_unit": 0.0, "formation_energy_with_spin_orbit_eV_per_atom": -0.729, "band_gap_with_spin_orbit_eV": 0.24, "dimensions_of_bonding": 3, "is_polar": false, "nearest_neighbours_Å": {"Cu–O": 1.83, "Tl–O": 2.32}, "neighbours": {"Tl": "8 O at 2.32 to 2.47 Å [distorted TlO₈ triangular dodecahedron]", "Cu1": "4 O at 1.91 Å and 2 Cu at 2.78 Å [CuO₄ square, angles 85 to 95°]", "Cu2": "4 O (2 at 1.83 and 2 at 1.85 Å) and 2 Cu at 2.85 Å [CuO₄ square, angles 87 to 93°]", "O1": "2 Cu at 1.83 and 1.91 Å (113° apart) and 2 Tl at 2.37 and 2.42 Å", "O2": "2 Cu at 1.85 and 1.91 Å (114° apart) and 2 Tl at 2.32 and 2.47 Å"}, "shortest_distances_of_other_pairs_Å": {"Tl–Cu": 3.31, "Tl–Tl": 3.69}, "lowest_mixture_of_other_formulas": [{"formula": "Cu3O4", "space_group": "P2_1/c", "share_of_atoms": 0.5, "formation_energy_eV_per_atom": -0.668, "structure_is_by_analogy": true}, {"formula": "Tl2O3", "space_group": "Ia-3", "share_of_atoms": 0.357, "formation_energy_eV_per_atom": -0.783, "structure_is_from": "the Materials Project"}, {"formula": "CuO", "space_group": "C2/c", "share_of_atoms": 0.143, "formation_energy_eV_per_atom": -0.771, "structure_is_from": "the Materials Project"}], "energy_above_that_mixture_meV_per_atom": -21}, "structure": {"cell": {"a": 7.847, "b": 9.66, "c": 5.563, "beta": 133.53}, "sites": [["Tl", "4e", 0, 0.3744, 0.25], ["Cu", "4a", 0, 0, 0], ["Cu", "4c", 0.25, 0.25, 0], ["O", "8f", 0.1547, 0.174, 0.1922], ["O", "8f", 0.2126, 0.4208, 0.109]], "relaxed_in": "r²SCAN", "before_relaxation": {"source": "a calculated one, made by putting other elements into a structure from the Materials Project or the Crystallography Open Database and relaxing it with the learned potential PET-OMat", "space_group": "C2/c", "cell": {"a": 8.014, "b": 9.787, "c": 5.712, "beta": 134.32}, "sites": [["Tl", "4e", 0, 0.3738, 0.25], ["Cu", "4a", 0, 0, 0], ["Cu", "4c", 0.25, 0.25, 0], ["O", "8f", 0.1495, 0.1716, 0.1844], ["O", "8f", 0.217, 0.4216, 0.1178]]}}, "notes_on_the_results": {"notes": ["Through its 8 O, Tl shares edges with 4 Tl and 4 Cu, and corners with 8 Cu. Through its 4 O, each Cu shares edges with 2 Tl, and corners with 4 Tl and 4 Cu (Cu–O–Cu 113 to 114°).", "Another structure of this formula, one from our own calculations in space group I4_1/a, is level with the crystal, and has nearly the same volume.", "The band gap is indirect, from the zone-boundary point k = (0, 0, 0.5) to the zone-boundary point k = (0, 1, 0). The least direct gap lies at a point near k = (0.15, 0.9, 0.07). Here k is in the reciprocal axes of the conventional cell.", "Spin–orbit coupling changes the gap by at most a third, and on average narrows the direct gaps by under a third of the least one, so the bands are taken not to be inverted by it.", "Without a U, the gap in r²SCAN of a compound with moments on an open d shell can be several times too narrow."]}, "run_times": {"relaxation_and_ground_state": ["Our DFT code, r²SCAN single point, 2 runs (14 atoms): 18 s (180 k-points, light settings) and 26 s (60 k-points, spin-polarised) on 4 vCPUs (Intel Xeon).", "Our DFT code, r²SCAN single point, 20 runs (spin-polarised): from 9 s (14 atoms, 180 k-points, light settings) to 63 s (28 atoms, 108 k-points, light settings) on 16 vCPUs, summing to 7.7 min.", "Our DFT code, r²SCAN relaxation, 5 runs (14 atoms): from 17 s (245 k-points, 6 steps) to 53 s (245 k-points, spin-polarised, 6 steps) on 16 vCPUs, summing to 2.2 min.", "Our DFT code, r²SCAN single point with band energies, 4 runs (14 atoms, spin-polarised): from 13 s (75 k-points, bands at 16 k-points) to 43 s (245 k-points, bands at 397 k-points) on 16 vCPUs (Intel Xeon), summing to 1.7 min.", "Our DFT code, r²SCAN+SOC single point with band energies, 2 runs (14 atoms, 75 k-points): 26 s (with a search for the band edges over many further k-points) and 29 s (bands at 16 k-points) on 16 vCPUs (Intel Xeon).", "Together these used 3.4 vCPU-hours."]}}